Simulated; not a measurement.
{"material": "amorphous Ta₅₉Al₄₁ oxide", "family": "optical oxide films and glasses", "design": {"base": "Ta", "second": "Al", "second_percent": 41, "third": null, "third_percent": 0, "fourth": null, "fourth_percent": 0}, "nominal_atomic_percent": {"Al": 13.27, "O": 67.64, "Ta": 19.09}, "method": "One cell of this glass, which learned potentials quenched from the melt and DFT then relaxed. One cell's values scatter about the glass's. Springs kept the hot anions from pairing. So fast a quench leaves more disorder than a real glass has, and the composition may really crystallise or unmix. VASP then calculated the cells in r²SCAN+rVV10 at one k-point, without spin. A cell counts as relaxed if no force is over 0.15 eV/Å. A learned potential proposes how the ions follow a strain or a field, and directions in which it slides are pinned. That can leave one cell's modulus a fifth too high. The moduli are Voigt's averages, an upper bound. Neighbours are counted within 1.32 times the cation's usual distance to its three nearest anions, and their means are over the cations. The mean bond length averages each kind of bond's median. The formation energy is from the elements' crystals and molecules, whose runs had their own cutoff and k-meshes, with no correction. The electrons' responses are plain r²SCAN's. The spectrum is of independent electrons on a finer mesh, with the empty bands raised by HSE06's shift. Tauc's line is fitted where α is 30,000 to 200,000 per cm, and no gap is given where it ends well below the cells' lowest transitions. The index is at 633 nm, from ε∞ in a finite field, with that spectrum's dispersion.", "check_against_measurements": {"summary": "Against measurements on dense films and bulk glasses of oxides and oxynitrides, this method's mean error, and its root-mean-square error in a change, were: density 1% low and 5% (45 cases); Young's modulus 18% low and 21% (29 cases); index 1% high and 3% (34 cases); dielectric constant κ 3% low and 37% (76 cases); Tauc gap 13% low and 23% (31 cases, and 1 with no value). Over amorphous materials of all sorts, they were 1% high and 2% for 50 bond lengths, and 1% high and 13% for 53 coordination numbers. No formation energy or thermal conductivity was compared.", "properties": {"density": {"bar": "met", "least_change_taken_as_resolved": "12%"}, "Young's modulus": {"bar": "missed, with an error in a change of 21% (23% among films), against a bar of 11% and 64% for predicting no change", "least_change_taken_as_resolved": "26%"}, "refractive index": {"bar": "missed, with an error in a change of 4.1% among films, against a bar of 3.5% and 19% for predicting no change", "least_change_taken_as_resolved": "7%"}, "dielectric constant κ": {"bar": "missed, with an error in a change of 37% (45% among films), against a bar of 15% and 90% for predicting no change", "least_change_taken_as_resolved": "57%"}, "Tauc gap": {"bar": "missed, with an error in a change of 23%, against a bar of 9% and 39% for predicting no change", "least_change_taken_as_resolved": "26%"}, "mean bond length": {"bar": "missed, with an error in a change of 2.7% among films, against a bar of 2% and 22% for predicting no change", "least_change_taken_as_resolved": "4%"}, "mean coordination number": {"bar": "missed, with an error in a change of 13% (15% among films), against a bar of 10% and 69% for predicting no change", "least_change_taken_as_resolved": "17%"}}}, "atoms_in_the_cell": {"Al": 13, "O": 67, "Ta": 19}, "density_g_per_cm3": 5.986, "youngs_modulus_gpa": 77.173, "mean_coordination": 5.062, "mean_bond_length_angstrom": 1.899, "formation_energy_ev_per_atom": -3.051, "static_dielectric_constant": 10.876, "refractive_index": 1.885, "tauc_gap_ev": 4.949, "bulk_modulus_gpa": 58.327, "shear_modulus_gpa": 30.158, "electronic_dielectric_constant": 3.44, "hse06_gap_between_levels_at_gamma_ev": 4.859, "failures": [], "structure_from_the_learned_potential": {"cubic_cell_side_angstrom": 11.108, "positions_angstrom": {"Al": [[2.057, 3.813, 1.334], [2.413, 4.125, 7.543], [1.527, 6.711, 9.406], [7.656, 7.674, 8.002], [9.205, 3.013, 3.327], [0.249, 10.886, 5.179], [6.343, 4.359, 3.89], [9.807, 0.276, 9.076], [3.979, 1.247, 8.02], [4.305, 2.975, 5.602], [5.145, 2.751, 1.396], [4.353, 9.837, 2.814], [3.392, 5.51, 4.067]], "O": [[6.041, 2.713, 2.988], [1.169, 3.734, 6.308], [3.433, 6.401, 2.481], [8.13, 9.165, 7.158], [4.905, 10.016, 10.158], [0.303, 10.937, 8.443], [5.681, 0.975, 7.881], [2.952, 11.096, 7.475], [9.833, 10.15, 4.875], [3.543, 1.518, 9.695], [6.181, 5.513, 2.508], [1.671, 4.94, 8.932], [3.755, 3.793, 1.295], [1.861, 4.638, 4.018], [1.322, 7.728, 3.383], [10.122, 1.449, 10.454], [8.458, 6.468, 7.082], [7.439, 10.281, 3.521], [10.953, 6.159, 10.054], [6.627, 5.479, 5.291], [3.722, 6.933, 5.116], [1.066, 5.28, 1.564], [8.386, 2.723, 6.148], [0.953, 3.269, 11.063], [10.109, 6.087, 4.108], [8.242, 9.169, 1.117], [10.648, 3.313, 8.357], [1.695, 0.607, 0.537], [7.392, 3.042, 8.686], [1.073, 9.591, 5.995], [0.364, 1.358, 5.941], [3.678, 5.281, 7.136], [5.216, 7.274, 0.126], [7.243, 0.178, 5.803], [3.128, 2.045, 4.722], [1.027, 0.454, 3.772], [8.135, 7.562, 9.706], [5.906, 2.268, 5.577], [5.929, 7.453, 7.66], [3.595, 2.802, 7.241], [5.496, 8.467, 2.845], [3.601, 9.494, 1.195], [8.158, 4.27, 3.863], [1.008, 8.073, 8.474], [1.176, 6.728, 5.87], [7.965, 0.726, 9.286], [3.17, 8.606, 6.828], [8.356, 1.417, 3.399], [9.953, 4.754, 6.231], [4.562, 4.311, 4.475], [6.427, 3.031, 0.175], [5.107, 0.148, 3.538], [1.381, 2.527, 2.345], [8.086, 7.778, 4.735], [9.162, 3.926, 10.565], [9.435, 1.09, 7.488], [10.669, 7.765, 1.046], [10.63, 3.151, 4.42], [3.162, 9.492, 4.031], [10.322, 11.087, 1.754], [9.779, 9.818, 10.009], [3.492, 7.259, 9.005], [9.938, 2.713, 1.774], [2.473, 9.795, 9.862], [4.546, 1.092, 1.133], [7.741, 0.882, 0.77], [2.183, 7.359, 0.005]], "Ta": [[7.404, 1.528, 7.479], [5.165, 6.902, 1.956], [8.179, 9.556, 5.329], [1.674, 9.822, 8.046], [10.906, 4.295, 9.919], [8.478, 10.91, 2.005], [2.228, 8.32, 5.064], [0.348, 5.287, 5.094], [7.924, 2.42, 10.417], [8.417, 5.921, 5.314], [1.194, 7.078, 1.624], [3.901, 8.534, 10.51], [4.209, 7.042, 7.18], [0.056, 1.544, 0.944], [1.375, 2.216, 4.266], [9.284, 8.364, 10.904], [10.224, 2.747, 6.574], [6.517, 1.117, 4.161], [3.448, 0.265, 11.015]]}}, "structure_relaxed_by_dft": {"cubic_cell_side_angstrom": 11.048, "positions_angstrom": {"Al": [[2.029, 3.801, 1.235], [2.365, 4.15, 7.515], [1.537, 6.761, 9.325], [7.649, 7.672, 7.996], [9.11, 2.967, 3.331], [0.232, 10.846, 5.081], [6.267, 4.308, 3.921], [9.769, 0.247, 9.043], [3.945, 1.274, 8.001], [4.265, 2.986, 5.6], [5.093, 2.704, 1.398], [4.296, 9.776, 2.781], [3.332, 5.485, 3.987]], "O": [[5.971, 2.694, 2.978], [1.142, 3.733, 6.264], [3.413, 6.378, 2.397], [8.198, 9.149, 7.173], [4.926, 9.994, 10.138], [0.385, 11.013, 8.471], [5.639, 1.014, 7.868], [2.989, 0.004, 7.371], [9.781, 10.061, 4.769], [3.494, 1.506, 9.671], [6.156, 5.483, 2.544], [1.597, 5.001, 8.886], [3.731, 3.782, 1.248], [1.803, 4.607, 3.962], [1.317, 7.486, 3.476], [10.001, 1.427, 10.426], [8.411, 6.419, 7.107], [7.364, 10.175, 3.515], [10.785, 6.32, 10.015], [6.512, 5.409, 5.368], [3.707, 6.901, 5.029], [1.055, 5.288, 1.419], [8.338, 2.716, 6.148], [0.903, 3.248, 10.945], [9.969, 6.123, 4.123], [8.389, 8.95, 1.073], [10.554, 3.357, 8.354], [1.645, 0.557, 0.532], [7.411, 3.014, 8.7], [1.044, 9.579, 5.962], [0.379, 1.355, 5.886], [3.643, 5.263, 7.069], [5.259, 7.219, 0.086], [7.193, 0.174, 5.797], [3.098, 2.056, 4.706], [0.988, 0.505, 3.681], [8.102, 7.461, 9.681], [5.876, 2.302, 5.537], [5.931, 7.528, 7.62], [3.535, 2.814, 7.232], [5.451, 8.419, 2.856], [3.559, 9.364, 1.165], [8.075, 4.232, 3.892], [0.983, 8.098, 8.387], [1.174, 6.681, 5.929], [7.924, 0.668, 9.231], [3.189, 8.556, 6.768], [8.294, 1.371, 3.4], [9.891, 4.741, 6.208], [4.483, 4.291, 4.429], [6.41, 2.945, 0.224], [5.042, 0.12, 3.549], [1.346, 2.56, 2.284], [7.923, 7.722, 4.786], [9.11, 3.945, 10.565], [9.426, 1.064, 7.446], [10.836, 7.852, 1.104], [10.542, 3.156, 4.403], [3.039, 9.435, 3.934], [10.256, 11.009, 1.767], [9.791, 9.675, 9.861], [3.498, 7.211, 8.875], [9.823, 2.705, 1.765], [2.514, 9.734, 9.773], [4.47, 1.05, 1.188], [7.675, 0.733, 0.768], [2.263, 7.315, 10.966]], "Ta": [[7.378, 1.513, 7.469], [5.182, 6.87, 1.925], [8.13, 9.507, 5.332], [1.675, 9.84, 7.982], [10.804, 4.383, 9.893], [8.425, 10.663, 1.968], [2.192, 8.272, 5.06], [0.305, 5.311, 5.052], [7.925, 2.352, 10.42], [8.313, 5.869, 5.344], [1.365, 7.067, 1.621], [3.961, 8.447, 10.37], [4.261, 7.001, 7.052], [0.03, 1.516, 0.979], [1.357, 2.269, 4.227], [9.454, 8.155, 10.733], [10.187, 2.733, 6.569], [6.473, 1.099, 4.131], [3.415, 0.22, 10.966]]}}, "run_times": ["melt and quench on the learned potential PET-MAD-S 1.6 (with VASP's single points, to correct its pressure), 6 runs (98 to 99 atoms): 3,895 to 5,531 s each on 4 vCPUs (Intel Xeon).", "r²SCAN+rVV10 relaxation in VASP, 6 runs (98 to 99 atoms): 377 to 1,329 s each on 16 vCPUs (AMD EPYC, Intel Xeon).", "r²SCAN response to a field in VASP, 4 runs (99 atoms): 1,752 to 2,695 s each on 16 vCPUs (AMD EPYC).", "r²SCAN+rVV10 force constants in VASP, 4 runs (99 atoms): 688 to 1,130 s each on 16 vCPUs (AMD EPYC).", "r²SCAN+rVV10 elastic constants in VASP, 6 runs (98 to 99 atoms): 780 to 1,832 s each on 16 vCPUs (AMD EPYC, Intel Xeon).", "HSE06 levels in VASP, 4 runs (99 atoms): 171 to 232 s each on 16 vCPUs (AMD EPYC, Intel Xeon).", "r²SCAN optical spectrum in VASP, 4 runs (99 atoms): 556 to 743 s each on 16 vCPUs (AMD EPYC, Intel Xeon).", "r²SCAN response to a field in VASP (again, by damped steps, as the Born charges had missed their sum rule) (99 atoms): 4,012 s on 16 vCPUs (AMD EPYC)."]}